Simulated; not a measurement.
{"formula": "Sc2Rh3Ir3B4", "space_group": "P2/m", "property": "magnetic moments under pressure", "method": {"name": "r²SCAN, from cells of slightly less and more volume with the shape and atoms relaxed, at 0 K", "program": "dft", "known_error": "In our tests of r²SCAN on three strongly magnetic metals, the net moment's fall with pressure was within 12% of the measured one in two of them, but three times too small in YFe₂, and in 29 crystals whose d ln m/d ln V was 1 or more, another meta-GGA found no magnetic order in half, and typically differed by a factor of two in the rest."}, "notes": ["The values leave out spin–orbit coupling.", "The remaining notes are on the crystal's structure and ground state.", "r²SCAN can give a metal moments that are too large, or that the real one lacks, and can choose the wrong order."], "caution": "The crystal's structure or ground state is in some doubt; see the notes after the results.", "values": {"log_moment_slope_with_log_volume": 0.49, "hydrostatic_bulk_modulus_GPa": 251}, "structure": {"cell": {"a": 5.479, "b": 2.913, "c": 9.543, "beta": 90.17}, "sites": [["Sc", "2m", 0.2513, 0, 0.2519], ["Rh", "1b", 0, 0.5, 0], ["Rh", "1e", 0.5, 0.5, 0], ["Rh", "1f", 0, 0.5, 0.5], ["Ir", "1h", 0.5, 0.5, 0.5], ["Ir", "2n", 0.2473, 0.5, 0.7508], ["B", "2m", 0.2482, 0, 0.5839], ["B", "2m", 0.2498, 0, 0.918]], "relaxed_in": "r²SCAN", "starting_structure": "a calculated one, made by putting other elements into a structure from the Materials Project or the Crystallography Open Database and relaxing it with the learned potential PET-OMat"}, "ground_state": {"method": "r²SCAN", "program": "dft", "energy_above_hull_meV_per_atom": 51, "magnetic_order": "antiferromagnetic", "kind_of_order_is_decided_in_this_method": false}, "notes_on_the_results": {"notes": ["With 2% less and more volume (steps of 0.02 in ln V), and the shape and atoms relaxed, in the same magnetic order, the pressure changes by +5.26 and −4.80 GPa, which is a bulk modulus of 251 GPa. Each 1% of volume changes a by 0.38%, b by 0.26% and c by 0.36%, and the angles too.", "The integral of the spin density's size, which is 0.05 μB per atom, changes by −0.95% when squeezed and by +1.01% when stretched, so d ln m/d ln V is 0.49.", "The remaining notes are on the crystal's structure and ground state.", "The magnetic order is undecided, since the lowest states are too close to rank with confidence."]}, "run_times": {"this_property": ["r²SCAN relaxation in a fixed cell, 9 runs (12 atoms, 560 k-points, spin-polarised): from 58 s (2 steps) to 3.7 min (3 steps) on 16 vCPUs, summing to 14 min."]}}